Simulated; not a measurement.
{"formula": "Nb2FePdSn2", "space_group": "I-42d", "property": "electric field gradients and quadrupole couplings", "method": {"name": "r²SCAN", "program": "dft", "known_error": "In our tests on 74 crystals, 83 quadrupole couplings of various elements lay typically 10% from the measured ones, and within 25% four times in five, though small ones can be far off."}, "notes": ["The gradients are for atoms at rest. Vzz is the tensor's principal value of largest size. A coupling is the size of eQVzz/h, for the isotope's tabulated quadrupole moment Q (Stone, IAEA, INDC(NDS)-0833, 2021).", "Spin–orbit coupling is left out, which can move the gradients at and beside Sn. In our tests it moved some heavy elements' by next to nothing, and Bi's in Bi₂Se₃ by over half.", "The remaining notes are on the crystal's structure and ground state.", "r²SCAN puts the magnetic metals Cr, Fe and Co too low in energy beside many of their compounds, so one that has been made can seem unstable, most of all where that element is among its competing phases.", "In an intermetallic compound, boride, carbide or silicide of a transition metal, the gap in r²SCAN can be too wide as well as too narrow."], "caution": "Some of these results are doubtful; see the notes after them.", "structure": {"cell": {"a": 6.101, "c": 12.091}, "sites": [["Nb", "8d", 0.2289, 0.25, 0.125], ["Fe", "4a", 0, 0, 0], ["Pd", "4b", 0, 0, 0.5], ["Sn", "8d", 0.7554, 0.25, 0.125]], "relaxed_in": "r²SCAN", "starting_structure": "a calculated one from the Open Quantum Materials Database"}, "values": {"sites": {"Nb": {"Vzz_1e21_V_per_m2": -2.65, "asymmetry": 0.66, "Vzz_axis": "at 33° to its shortest bond (to Fe)", "isotope": "93Nb", "quadrupole_coupling_size_MHz": 20.5, "highest_NQR_line_MHz": 3.3}, "Fe": {"Vzz_1e21_V_per_m2": 0.85, "asymmetry": 0.0}, "Pd": {"Vzz_1e21_V_per_m2": null}, "Sn": {"Vzz_1e21_V_per_m2": 1.62, "asymmetry": 0.95}}}, "ground_state": {"method": "r²SCAN", "program": "dft", "energy_above_hull_meV_per_atom": 48, "magnetic_order": "none"}, "notes_on_the_results": {"notes": ["In 10²¹ V/m², Vzz comes out as −0.97 (asymmetry 0.00) at Pd. That isn't given as a value, since it's what is left of large parts that cancel, on which our codes have disagreed.", "By Löwdin's projections, Nb's d orbitals hold 4.24 electrons, and dxy + dx²−y² − (dxz + dyz)/2 − dz² is −0.15, with z along the axis of Vzz. These counts move charge from anions to cations, so they compare only between sites with like neighbours, and to about 0.03 electron. A positive imbalance makes Vzz more positive, but uneven p orbitals, which aren't counted, often outweigh it.", "Where the asymmetry is near 1, Vzz's sign and axis say little."]}, "run_times": {"this_property": ["r²SCAN single point with electric field gradients (12 atoms, 200 k-points): 28 s on 4 vCPUs (AMD EPYC).", "r²SCAN single point (12 atoms, 200 k-points): 33 s on 4 vCPUs (AMD EPYC).", "Together these used 4.1 vCPU-minutes."]}}